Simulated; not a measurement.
{"formula": "Sr2YPtO6", "space_group": "P2_1/c", "property": "orbital make-up of the electronic states", "method": {"name": "r²SCAN, with Löwdin's projections of the states", "program": "our DFT code", "known_error": "In our tests on 61 crystals, our DFT code and VASP agreed within 0.05 eV on a centre and 1 point on a share nine times in ten, but another choice of orbitals often changes a share by 10 to 60% of itself, and typically moves a centre by 0.1 eV, or by 0.3 for an early metal's d and 0.7 for a metal's p."}, "notes": ["Our DFT code projects the states on free atoms' orbitals, made orthogonal by Löwdin's method, and our own script averages over energy, so counts and shares are approximate.", "A shell's centre is the mean energy of the middle 80% of its filled states, over all its element's atoms, and its marks are the means around their 10% and 90% points. Its count includes its share of the bonds, so a formally empty shell has one too.", "What a shell has below the lowest energy that is counted, as in the 2s bands of N, O and F, is left out, so its count can be short.", "Energies are from the Fermi level, and states are counted down to −12 eV. A shell may have gaps between its marks, so its centre is a mean and needn't be a level. Weight in a distant band can pull a mark far out, and the centre too.", "Densities of states are of both spins, and are converged to about 5%, except beside narrow peaks and in dips. Those at the Fermi level are averaged over about 0.1 eV, so beside a steep edge they take in its tail.", "The rest of the states lies in shells that aren't named, such as most elements' outer s, or in no orbital, as between the atoms. Most metals' empty p shells aren't projected on, so their neighbours' counts and shares take in part of that weight.", "The empty d shell of Sr is projected on for the shares, and not for the counts.", "The d shells of Sr and Y are wide enough to take in part of the neighbours' states, so their weight in the filled states and at the Fermi level can be too high.", "These states are calculated without spin–orbit coupling, which would split Pt 5d.", "The remaining notes are on the crystal's structure and ground state.", "Without a U, r²SCAN can turn an insulating oxide or halide with moments into a metal.", "r²SCAN can give a metal moments that are too large, or that the real one lacks, and can choose the wrong order."], "caution": "The crystal's structure or ground state is in some doubt; see the notes after the results.", "values": {"filled_shells": {"Y 4d": {"electrons_per_atom": 1.3, "centre_eV": -3.07, "lower_mark_eV": -5.9, "upper_mark_eV": -1.3}, "Pt 5d": {"electrons_per_atom": 7.3, "centre_eV": -4.45, "lower_mark_eV": -6.2, "upper_mark_eV": -0.3}, "O 2p": {"electrons_per_atom": 5.0, "centre_eV": -2.62, "lower_mark_eV": -5.6, "upper_mark_eV": -0.9}}, "states_at_the_fermi_level_per_eV_per_atom": 0.46, "mean_states_per_eV_per_atom_in_ranges_from_the_fermi_level": {"−1.5 to 0 eV": 0.62, "−0.3 to 0 eV": 0.56, "0 to 0.3 eV": 0.33, "0 to 1.5 eV": 0.067}, "shares_at_the_fermi_level_percent": {"O 2p": 56, "Pt 5d": 38, "Sr 4d": 3, "Y 4d": 1, "the rest": 3}, "states_at_the_fermi_level_per_eV_per_atom_of_its_element": {"Sr 4d": 0.072, "Y 4d": 0.031, "Pt 5d": 1.74, "O 2p": 0.43}}, "structure": {"cell": {"a": 5.785, "b": 5.818, "c": 9.995, "beta": 124.99}, "sites": [["Sr", "4e", 0.2585, 0.0339, 0.7508], ["Y", "2a", 0, 0, 0], ["Pt", "2d", 0.5, 0, 0.5], ["O", "4e", 0.1941, 0.0161, 0.2644], ["O", "4e", 0.2666, 0.7023, 0.0371], ["O", "4e", 0.3392, 0.2284, 0.0381]], "relaxed_in": "r²SCAN", "starting_structure": "a calculated one from the Alexandria database"}, "ground_state": {"method": "r²SCAN", "program": "our DFT code", "energy_above_hull_meV_per_atom": 0, "magnetic_order": "ferromagnetic"}, "notes_on_the_results": {"notes": ["Within 1.5 eV of the Fermi level the density of states, per eV and atom and averaged over about 0.1 eV, is highest (1.15) at the lower end of that range. Within 1.5 eV of the Fermi level it is lowest (0.000) at the upper end of that range.", "The remaining notes are on the crystal's structure and ground state.", "The moments vanish in a run with spin–orbit coupling, so the magnetic order that is given may exist only without it."]}, "run_times": {"this_property": ["Our DFT code, r²SCAN single point with density of states, 2 runs (20 atoms, 180 k-points, 1,152-point k-mesh for the density of states, spin-polarised): 2.3 to 4.3 min each on 16 vCPUs (AMD EPYC).", "Of these, the runs added for the analysis of the shells (methods run: r²SCAN) used 37 vCPU-minutes.", "Of these, the runs added for the analysis of the Fermi level (methods run: r²SCAN) used 69 vCPU-minutes.", "A calculation may also rest on runs that weren't added for it."]}}